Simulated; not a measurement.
{"formula": "LaYO3", "space_group": "C2", "property": "spin–orbit splittings at the band edges", "method": {"name": "r²SCAN with spin–orbit coupling", "program": "dft", "known_error": "In our tests on 11 semiconductors with no atom heavier than tellurium, r²SCAN's split-off energies were typically 5% under the measured ones (in Carrier and Wei, arXiv:cond-mat/0403409), while its gaps are usually too narrow, and its spin splittings have had only one test against measurement (Sakano et al., arXiv:1205.3005)."}, "notes": ["The bands, and so the gap, were made self-consistent with spin–orbit coupling, with no atom moved.", "Coordinates of k are in the reciprocal axes of the conventional cell.", "The remaining notes are on the crystal's structure and ground state.", "The gap in r²SCAN is typically 20 to 30% too narrow, by our tests."], "caution": "The crystal's structure or ground state is in some doubt; see the notes after the results.", "structure": {"cell": {"a": 15.567, "b": 10.954, "c": 11.018, "beta": 134.92}, "sites": [["La", "2a", 0, 0, 0], ["La", "2a", 0, 0.4953, 0], ["La", "4c", 0.0269, 0.7777, 0.7741], ["La", "4c", 0.0336, 0.278, 0.2872], ["La", "4c", 0.2481, 0.0284, 0.9665], ["Y", "2b", 0, 0.0614, 0.5], ["Y", "2b", 0, 0.559, 0.5], ["Y", "4c", 0.2437, 0.7788, 0.7382], ["Y", "4c", 0.2484, 0.2778, 0.7458], ["Y", "4c", 0.2487, 0.5279, 0.5343], ["O", "4c", 0.1081, 0.9092, 0.6978], ["O", "4c", 0.1137, 0.411, 0.5221], ["O", "4c", 0.1156, 0.6517, 0.0206], ["O", "4c", 0.1182, 0.1801, 0.7449], ["O", "4c", 0.1216, 0.1498, 0.2201], ["O", "4c", 0.122, 0.6713, 0.4853], ["O", "4c", 0.1276, 0.3681, 0.995], ["O", "4c", 0.1301, 0.8788, 0.2712], ["O", "4c", 0.1473, 0.6387, 0.769], ["O", "4c", 0.1534, 0.1329, 0.5233], ["O", "4c", 0.1536, 0.9119, 0.0278], ["O", "4c", 0.1591, 0.4181, 0.2934]], "relaxed_in": "r²SCAN", "starting_structure": "a guess, made by putting other elements into another crystal's structure, and relaxing or resizing it with learned potentials"}, "values": {"r²SCAN_gap_without_the_coupling_eV": 3.79, "r²SCAN_gap_with_the_coupling_eV": 3.78, "valence_top_at": "zone-boundary point k = (1, 0, 0)", "conduction_bottom_at": "Γ", "valence_spin_splitting_meV": 0, "valence_spin_splitting_coefficient_α_eV_Å": 0.09, "conduction_spin_splitting_meV": 0, "conduction_spin_splitting_coefficient_α_eV_Å": "under 0.05"}, "ground_state": {"method": "r²SCAN", "program": "dft", "energy_above_hull_meV_per_atom": 29, "magnetic_order": "none"}, "notes_on_the_results": {"notes": ["Without the coupling, neither edge is a threefold level that lies clear of the other bands, so no split-off energy is given.", "Spins at the valence edge: the band's two branches lie within 1 meV of each other. Near the zone-boundary point k = (1, 0, 0) they part by 2αk, with a linear coefficient α of 0.09 eV Å roughly along [1 0 2], under 0.05 along [3 0 −1], and next to nothing at right angles to both. The spins point towards the point or away from it, in a radial pattern, one way where k lies along [0 1 0] and the other way where it lies across that. Their component along any one axis makes up at most 73% of their squared length, with each direction of k weighted by its splitting squared. Rashba's pattern makes up 13% of the spins' squared length, with the same weights.", "Spins at the conduction edge: the band's two branches lie within 1 meV of each other. Near Γ they have no splitting that is linear in k, or one with a coefficient under 0.05 eV Å. The fit gives about 0.009, which is too small to be resolved here.", "The remaining notes are on the crystal's structure and ground state.", "Another structure of this formula, one from the Materials Project in space group Pnma, lies 13 meV per atom below the crystal."]}, "run_times": {"this_property": ["r²SCAN+SOC single point with band energies (40 atoms, 16 k-points, with a search for the band edges over many further k-points): 4.2 min on 16 vCPUs (AMD EPYC)."]}}